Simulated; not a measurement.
{"formula": "Dy3Ni6Ga2", "space_group": "Im-3m", "property": "optical response and colour of a metal", "method": {"name": "r²SCAN", "program": "our DFT code", "known_error": "In our tests on 21 metals, its reflectance near 633 nm missed the measured one by 4 percentage points in the median, but by 19 to 28 in copper, TiN and AuAl₂, and in an earlier test by 38 in VN."}, "notes": ["The spectrum is that of independent particles, without local fields or spin–orbit coupling. The free electrons' damping isn't calculated, but taken as 0.1 eV. The transitions between bands are smeared by 0.1 eV, and their lifetimes, which would smooth peaks and dips, are left out.", "A reflectance is a flat surface's at normal incidence, and the colour is that of its mirror reflection in daylight. They and ε are means over polarisations. The film is free-standing and has that mean ε, and the sunlight is AM1.5G. The sphere is far smaller than the wavelength, and a value for a range is a mean over photon energy.", "The 4f electrons of Dy are held in the core, so every transition from or to them is missing.", "The lowest plasmon is taken as the first energy at which ε₁ rises through zero with an ε₂ under 2, or under 5 if that zero is sharp. The strongest peak of energy loss can lie far higher. Over 8 eV ε₁ often grazes zero, so the plasmon can be many eV wide, and another zero could have counted. Its energy hasn't been tested against measurement.", "The remaining notes are on the crystal's structure and ground state.", "Dy is calculated as trivalent, with its 4f electrons held in the core, so their moment and levels are left out. Its PAW file is pslibrary's, regenerated with an added f projector that was set by agreement with VASP."], "structure": {"cell": {"a": 8.816}, "sites": [["Dy", "12e", 0.2928, 0, 0], ["Ni", "24h", 0, 0.3359, 0.3359], ["Ga", "8c", 0.25, 0.25, 0.25]], "relaxed_in": "r²SCAN", "starting_structure": "a calculated one from the Materials Project"}, "values": {"unscreened_plasma_energy_of_free_electrons_eV": 2.19, "lowest_plasmon_eV": 14.57, "interband_onset_eV": null, "reflectance_percent": {"450 nm": 51, "550 nm": 66, "633 nm": 70, "650 nm": 71}, "permittivity_at_633_nm": {"ε1": -15, "ε2": 28}, "interband_ε2": {"0.5 eV": 96, "0.75 eV": 65, "1 eV": 35, "1.25 eV": 26, "1.5 eV": 29, "2 eV": 25, "3 eV": 11, "5 eV": 6.9}, "plasmonic_quality_−ε1/ε2_at_633_nm": 0.55, "colour_CIELAB": {"L*": 85, "a*": -3, "b*": 13, "C*": 13}, "sunlight_absorbed_by_an_opaque_piece_percent": 38, "daylight_through_a_10_nm_film_percent": 22, "absorption_of_a_small_sphere_in_water_um2_per_um3": {"400 to 700 nm": 18, "700 to 1350 nm": 4.1}, "mean_interband_ε2_from_800_to_2500_nm": 47}, "ground_state": {"method": "r²SCAN", "program": "our DFT code", "energy_above_hull_meV_per_atom": 0, "magnetic_order_without_4f_moments": "none"}, "notes_on_the_results": {"notes": ["The mean ε₁ first rises through zero at 0.29 eV, but with an ε₂ of 99 that is too damped to count as a plasmon. The lowest zero that is sharp, or has little loss, is the plasmon at 14.57 eV.", "Up to 8 eV, the mean ε₂ of the transitions between bands has local peaks of 48 at 1.8 eV, 7.4 at 5.1 eV and 4.8 at 6.8 eV. It is already over 1 at 0.3 eV, the lowest energy that is looked at, so no onset is given. A clear window, in which it stays under 1 just above the plasmon, is looked for only where the plasmon lies under 5 eV.", "Between 0.5 and 5 eV, a small sphere of it in water absorbs with its most prominent peak at 4.64 eV, where its cross-section for each volume is 80 μm² per μm³ and ε is −1.8 + 5.7i. The sphere's plasmon needs ε₁ near −3.5 and a small ε₂."]}, "run_times": {"this_property": ["Our DFT code, r²SCAN single point with independent-particle optics (22 atoms, 6×6×6 k-mesh, 361 bands, k·p interpolation between the k-points): 3.3 min on 4 vCPUs (AMD EPYC)."]}}